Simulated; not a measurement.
{"formula": "LaAg2BiS4", "space_group": "P2/m", "property": "effective masses", "method": {"name": "r²SCAN without spin–orbit coupling or phonons, as the bare bands' conductivity masses, averaged over each edge's carriers at 300 K", "program": "The DFT code and BoltzTraP2 26.3.1", "known_error": "Without spin–orbit coupling, masses in compounds of Tl, Pb, Bi, Po or At can be far off, and in our tests on two lead chalcogenides were about four times the measured ones or more."}, "notes": ["A carrier's mass is the harmonic mean over directions.", "The distance to the next band is the least at one k-point, among the states within 0.1 eV of the edge.", "Spin–orbit coupling on its heavy atoms can change the masses markedly.", "Coordinates of k are in the reciprocal axes of the conventional cell.", "The remaining notes are on the crystal's structure and ground state.", "r²SCAN puts Cu's and Ag's filled d levels too high, so such a compound's gap is typically 0.6 to 1.1 eV too narrow, and can close.", "With spin–orbit coupling a gap in r²SCAN is usually too narrow, so it needn't be nearer the real one than the gap without."], "values": {"electron_mass_mₑ": 0.33, "electron_masses_by_direction_mₑ": {"along b": 0.18, "at 4° from c": 0.4, "at 4° from the normal to the bc plane": 0.86}, "electron_density_of_states_mass_mₑ": 0.43, "effective_density_of_conduction_states_at_300_K_per_cm3": 7e+18, "conduction_bottom_at": "zone-boundary point k = (0.5, 0, 0)", "distance_to_the_next_conduction_band_eV": 1.38, "hole_mass_mₑ": 0.35, "hole_masses_by_direction_mₑ": {"at 15° from c": 0.21, "along b": 0.49, "at 15° from the normal to the bc plane": 0.57}, "hole_density_of_states_mass_mₑ": 0.72, "effective_density_of_valence_states_at_300_K_per_cm3": 1.5e+19, "valence_top_at": "zone-boundary point k = (0, 0.5, 0)", "distance_to_the_next_valence_band_eV": 0.39}, "structure": {"cell": {"a": 6.639, "b": 4.141, "c": 7.183, "beta": 112.1}, "sites": [["Ag", "1a", 0, 0, 0], ["Ag", "1f", 0, 0.5, 0.5], ["La", "1e", 0.5, 0.5, 0], ["Bi", "1g", 0.5, 0, 0.5], ["S", "2m", 0.2467, 0, 0.7399], ["S", "2n", 0.2418, 0.5, 0.2483]], "relaxed_in": "r²SCAN", "starting_structure": "a calculated one from the Alexandria database"}, "ground_state": {"method": "r²SCAN", "program": "dft", "energy_above_hull_meV_per_atom": 59, "magnetic_order": "none"}, "run_times": {"this_property": ["r²SCAN single point with band energies (8 atoms, 54 k-points, bands at 84 k-points): 12 s on 4 vCPUs (AMD EPYC).", "r²SCAN single point with band energies, 4 runs (8 atoms, 54 k-points): from 8 s (bands at 267 k-points) to 9 s (bands at 320 k-points) on 16 vCPUs (AMD EPYC), summing to 34 s.", "BoltzTraP2, band interpolation and Boltzmann transport (8 atoms, 3 bands, 586 irreducible k-points): 7 s on 4 vCPUs (AMD EPYC).", "Together these used 10 vCPU-minutes."]}}